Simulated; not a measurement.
{"formula": "La3Ni4Sn4", "space_group": "Immm", "property": "Bader charges", "method": {"name": "r²SCAN, with Bader's analysis of the density", "program": "our DFT code", "known_error": "In our tests on over 100 crystals, our DFT code's and VASP's mean charges of an element differed by 0.01 e in the median, and by about 0.3 e at most, in perchlorates, where our DFT code's match a calculation with all the electrons."}, "notes": ["Sites are numbered by element in the order of the structure's list, and are given only where an element's atoms differ by 0.05 e or more.", "A Bader charge is not an oxidation state: in a salt it's usually smaller, and in an alloy it also counts how the atoms share the space.", "Our own script averages the atoms' charges, and gives any maximum of the density on a bond between two like atoms of a non-metal or metalloid to those atoms.", "Electrons between the atoms, as in an electride, count as an atom's unless the density has a maximum there.", "The values leave out spin–orbit coupling."], "values": {"mean_charges_e": {"La": 1.53, "Ni": -0.6, "Sn": -0.54}, "charges_of_unlike_sites_e": {"Ni1": -0.52, "Ni2": -0.69, "Sn1": -0.79, "Sn2": -0.29}, "mean_basin_volumes_Å3": {"La": 23.4, "Ni": 18.5, "Sn": 26.6}}, "structure": {"cell": {"a": 4.398, "b": 4.488, "c": 25.37}, "sites": [["La", "2a", 0, 0, 0], ["La", "4j", 0.5, 0, 0.3455], ["Ni", "4i", 0, 0, 0.2497], ["Ni", "4j", 0.5, 0, 0.1001], ["Sn", "4i", 0, 0, 0.4435], ["Sn", "4j", 0.5, 0, 0.2]], "relaxed_in": "r²SCAN", "starting_structure": "a calculated one from the Alexandria database"}, "ground_state": {"method": "r²SCAN", "program": "our DFT code", "energy_above_hull_meV_per_atom": 34, "magnetic_order": "none"}, "run_times": {"this_property": ["Our DFT code, r²SCAN single point with Bader charges (11 atoms, 432 k-points): 24 s on 16 vCPUs (AMD EPYC)."]}}